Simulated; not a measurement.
{"formula": "InGa7N8", "space_group": "Cm", "property": "surface energy and band edges", "of": {"face": "(1 1 0)", "terminations": ["InGa, with 2 N at 1.19 Å beneath it as cut", "2 Ga, with N at 0.49 Å beneath it as cut"]}, "method": {"name": "r²SCAN on a slab, with HSE06 for the band edges that are marked so", "program": "dft", "known_error": "We haven't tested such a face's values against measurement."}, "notes": ["The surface stress is rough: in our test on one face of a metal, it went from 0.8 to 1.9 N/m with the mesh and the thickness.", "The cut breaks 10.4 Ga–N (1.97 to 1.98 Å) and 5.2 In–N (2.10 to 2.12 Å) bonds per nm², for the two new faces together.", "The slab's two sides differ, so its energy and stress are their means, and any pair of numbers is in the order of the terminations.", "The slab is bare and stoichiometric. A learned potential (PET-OMat) chose its cut and starting positions, from which r²SCAN relaxed it, with its middle held. A reconstruction may have been missed.", "The remaining notes are on the crystal's structure and ground state.", "The gap in r²SCAN is typically 20 to 30% too narrow, by our tests."], "caution": "Some of these results are doubtful; see the notes after them.", "values": {"mean_surface_energy_J_per_m2": 2.47, "ionisation_energy_eV": null, "electron_affinity_eV": null, "mean_tensile_surface_stress_averaged_over_directions_N_per_m": 0.1, "outer_atoms_move_out_from_slab_middle_A": [{"In": 0.22, "Ga": -0.65}, {"Ga": -0.36}]}, "structure": {"cell": {"a": 10.509, "b": 6.455, "c": 7.669, "beta": 133.15}, "sites": [["In", "2a", 0, 0, 0], ["Ga", "2a", 0.0865, 0, 0.6668], ["Ga", "2a", 0.501, 0, 0.0054], ["Ga", "2a", 0.578, 0, 0.6665], ["Ga", "4b", 0.2498, 0.2524, 0.5026], ["Ga", "4b", 0.3363, 0.2496, 0.1729], ["N", "2a", 0.2018, 0, 0.0009], ["N", "2a", 0.2747, 0, 0.6686], ["N", "2a", 0.69, 0, 0.0039], ["N", "2a", 0.7544, 0, 0.6489], ["N", "4b", 0.0246, 0.2636, 0.1807], ["N", "4b", 0.4376, 0.2522, 0.5038]], "relaxed_in": "r²SCAN", "starting_structure": "an ordered model of a disordered alloy, made by putting other elements into a structure from the Materials Project or the Crystallography Open Database and relaxing it with the learned potential PET-OMat", "slab": {"atoms": 80, "thickness_A": 24.7, "surface_cell": {"a": 6.17, "b": 6.46, "gamma": 74.8}}}, "ground_state": {"method": "r²SCAN", "program": "dft", "energy_above_hull_meV_per_atom": 30, "magnetic_order": "none"}, "notes_on_the_results": {"notes": ["Once relaxed, the slab seems to have an electric field inside, which tilts its levels from one face to the other. So its levels are unreliable, and aren't given as values.", "Relaxing forms new Ga–N bonds of 2.05 Å in place of severed ones.", "It moves In atoms by up to 1.2 Å, so the values are of a face that has rearranged, and may no longer end as it was cut.", "The slab has no gap, because its faces have states of their own or charge passes between them. Moments or a larger reconstruction could open a gap and lower the energy."]}, "run_times": {"this_property": ["The learned potential PET-OMat, first guess at the structure, which DFT may not use (16 atoms): 10 s on 4 vCPUs (AMD EPYC).", "The learned potential PET-OMat, screening and relaxations of candidate slabs, 4 runs (at most 128 atoms): from 66 s (1 face) to 8.4 min (14 faces) on 16 vCPUs, summing to 14 min.", "r²SCAN single point, 19 runs: from 14 s (64 atoms, 4 k-points, cell with vacuum) to 4.4 min (80 atoms, 81 k-points, cell with vacuum) on 16 vCPUs (AMD EPYC), summing to 21 min.", "r²SCAN single point, 8 runs: from 7 s (32 atoms, 4 k-points, cell with vacuum) to 19 s (32 atoms, 16 k-points, cell with vacuum) on 4 vCPUs (AMD EPYC), summing to 93 s.", "r²SCAN relaxation in a fixed cell, 9 runs (cell with vacuum): from 13 s (32 atoms, 9 k-points, 4 steps) to 3.4 min (80 atoms, 36 k-points, 5 steps) on 16 vCPUs (AMD EPYC), summing to 7.5 min.", "r²SCAN single point with band energies, 3 runs (cell with vacuum): from 23 s (48 atoms, 16 k-points, bands at 13 k-points) to 1.7 min (96 atoms, 8 k-points, bands at 17 k-points) on 16 vCPUs (AMD EPYC), summing to 2.6 min.", "r²SCAN single point with band energies, 2 runs (16 atoms, bands at 1 k-point): 5 s (32 k-points) and 6 s (45 k-points) on 4 vCPUs (AMD EPYC).", "HSE06 single point (16 atoms, 45 k-points): 17 s on 16 vCPUs (AMD EPYC).", "HSE06 single point, 4 runs (cell with vacuum): from 1.8 min (32 atoms, 4 k-points) to 60 min (48 atoms, 16 k-points) on 16 vCPUs (AMD EPYC), summing to 85 min.", "Together these used 35 vCPU-hours.", "These runs were for 6 cuts of its faces together."]}}